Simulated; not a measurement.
{"formula": "TbTaO4", "space_group": "P2/c", "property": "band gap under pressure", "method": {"name": "r²SCAN, from cells of slightly less and more volume with the shape and atoms relaxed, at 0 K", "program": "our DFT code", "known_error": "In our tests of r²SCAN on nine mostly stiff crystals without moments, the gap's dE/d ln V was on average 1.0 eV from the measured one and its dE/dP 7 meV per GPa, though a soft crystal's error per GPa can be many times that; none of those tests used our PAW files with 4f in the core."}, "notes": ["With 4f held in the core, the band edges are those of the other electrons, and the real crystal may have a 4f level between them.", "The slopes leave out spin–orbit coupling, which can change them.", "The remaining notes are on the crystal's structure and ground state.", "Tb is calculated as trivalent, with its 4f electrons held in the core, so their moment and levels are left out. Its PAW file is pslibrary's, regenerated with an added f projector that was set by agreement with VASP.", "Tb's filled 4f level can really lie above the anions' bands, and narrow the gap greatly.", "The gap in r²SCAN is usually too narrow, unless a real 4f level lies inside it.", "The ground state's values with spin–orbit coupling are our DFT code's without it, plus the changes that VASP finds in r²SCAN, since our DFT code can't add it with our PAW files that hold 4f electrons in the core."], "caution": "Some of these results are doubtful; see the notes after them.", "values": {"gap_slope_with_pressure_meV_per_GPa": null, "gap_slope_with_log_volume_eV": null, "least_direct_gap_slope_with_log_volume_eV": -1.82, "hydrostatic_bulk_modulus_GPa": 161}, "structure": {"cell": {"a": 5.13, "b": 5.462, "c": 5.323, "beta": 96.57}, "sites": [["Tb", "2e", 0, 0.2352, 0.25], ["Ta", "2f", 0.5, 0.6945, 0.25], ["O", "4g", 0.252, 0.0838, 0.6008], ["O", "4g", 0.2684, 0.4381, 0.9902]], "relaxed_in": "r²SCAN", "starting_structure": "a calculated one from the Materials Project"}, "ground_state": {"method": "r²SCAN", "program": "our DFT code", "energy_above_hull_meV_per_atom": 0, "band_gap_eV": 4.56, "band_gap_with_spin_orbit_eV": 4.51, "magnetic_order_without_4f_moments": "none"}, "notes_on_the_results": {"notes": ["With 2% less and more volume (steps of 0.02 in ln V), and the shape and atoms relaxed, the pressure changes by +3.39 and −3.04 GPa, which is a bulk modulus of 161 GPa. Each 1% of volume changes a by 0.24%, b by 0.53% and c by 0.24%, and the angles too.", "The r²SCAN gap changes by +14 meV when squeezed and by −6 meV when stretched. Those make no single slope. The squeezed side alone gives a dE/d ln V of −0.71 eV and the stretched side −0.28, and neither counts as a result.", "The least direct gap changes by +38 meV when squeezed and by −35 meV when stretched, so its dE/d ln V is −1.82 eV and its dE/dP is 11.3 meV per GPa."]}, "run_times": {"this_property": ["Our DFT code, r²SCAN relaxation in a fixed cell, 9 runs (12 atoms, 280 k-points): from 10 s (1 step) to 24 s (6 steps) on 16 vCPUs (AMD EPYC), summing to 2.6 min.", "Our DFT code, r²SCAN single point with band energies, 3 runs (12 atoms, bands at 83 k-points): from 15 s (60 k-points) to 23 s (72 k-points) on 4 vCPUs (AMD EPYC), summing to 61 s.", "Together these used 45 vCPU-minutes."]}}